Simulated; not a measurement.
{"formula": "AgAuF6", "space_group": "P312", "property": "lattice thermal conductivity", "of": {"temperature_K": 600}, "method": {"name": "the phonons' Boltzmann equation with three-phonon, four-phonon and isotope scattering, and wave-like tunnelling between branches, on forces from r²SCAN", "program": "The DFT code, phono3py 4.13 and FourPhonon 1.3, with our own scripts for the force constants", "known_error": "In our tests near 300 K, some in PBEsol, crystals that were too anharmonic for this method or had imaginary modes came out at 0.3 to 4 times the measured value."}, "notes": ["Ag and Au are ordered here on sites with like surroundings, over which a real sample may mix them at random. The conductivity is the ordered model's. Scattering by disorder is left out, so the disordered alloy's may be several times lower, above all where it mixes unlike masses.", "Wavevectors q are in the reciprocal axes of the conventional cell.", "The values leave out spin–orbit coupling.", "The remaining notes are on the crystal's structure and ground state.", "r²SCAN puts Cu's and Ag's filled d levels too high, so such a compound's gap is typically 1 to 2 eV too narrow, and can close."], "caution": "Some of these results are doubtful; see the notes after them.", "values": {"conductivity_W_per_m_K": null}, "structure": {"cell": {"a": 5.133, "c": 5.146}, "sites": [["Ag", "1a", 0, 0, 0], ["Au", "1d", "1/3", "2/3", 0.5], ["F", "6l", 0.0303, 0.3598, 0.2741]], "relaxed_in": "r²SCAN", "starting_structure": "a calculated one from the Alexandria database"}, "ground_state": {"method": "r²SCAN", "program": "dft", "energy_above_hull_meV_per_atom": 0, "magnetic_order": "none"}, "notes_on_the_results": {"notes": ["The conductivity isn't settled, since at 600 K the calculated widths of its phonons are on average 16.7% of their frequencies, counting none as over 100%, and we trust this perturbation theory only up to 8%. Without four-phonon scattering, whose calculated rates are unsure once they are so high, the mean width would be 6.5%. The fitted force constants give no imaginary phonon.", "The solution itself came to 0.84 W/(m K), as a mean over directions. That and the figures below may be far off, and count as no values. In our tests, crystals that were too anharmonic mostly came out at 0.4 to 0.9 times their measured conductivities, but CuI at 4 times. The force constants were fitted to the forces in 170 randomly displaced supercells, with Born charges found by perturbation theory with r²SCAN.", "By direction, the solution came to 0.70 W/(m K) in the plane of a and b, and 1.12 along c.", "The heat capacity is 2.71 MJ/(m³ K). In displacements as large as classical thermal motion's, the cubic forces are 28% of the harmonic ones. The strongest bonds set that figure, which says little of a loosely held atom. Over all the modes, most of which carry little heat, the phonons' widths are on average 16.7% of their frequencies, and would be 6.5% without four-phonon scattering. Four-phonon collisions make 43% of the scattering of those that carry the heat.", "Half of the heat is carried by phonons below 37 cm⁻¹, and nine tenths below 147, in a spectrum that reaches 591 and whose widest gap runs from 266 to 447. Half is carried by free paths of over 2.2 nm, in modes that hold 2.1% of the heat capacity. Half is carried by phonons that are faster than 1.8 km/s, and half by those that live longer than 1.4 ps. These medians follow whichever modes still carry the heat, so more scattering can raise them.", "By frequency, in steps of 25 cm⁻¹ from zero, the shares of the heat are 29, 36, 4, 7, 9, 5, 2, 2 and 1%, with 4% above 225. By branch, counted from the lowest at each wavevector, the first 6 carry 27, 25, 16, 2, 4 and 7%, and the other 18 together 21%.", "These are the 8 modes with the largest shares of the heat on this mesh of 1,331 wavevectors, each with its number of equivalent wavevectors, its frequency, speed and lifetime, and their joint share: branch 2 at q = (1/11, 0, 1/11), ×12, 15 cm⁻¹, 2.3 km/s, 5.6 ps, 3.7%; branch 3 at q = (1/11, 0, 0), ×6, 18 cm⁻¹, 2.6 km/s, 6.3 ps, 3.2%; branch 3 at q = (1/11, 0, 1/11), ×12, 30 cm⁻¹, 3.1 km/s, 2.4 ps, 3.0%; branch 3 at q = (0, 0, 1/11), ×2, 20 cm⁻¹, 3.3 km/s, 9.9 ps, 2.5%; branch 2 at q = (1/11, 0, 0), ×6, 14 cm⁻¹, 2.0 km/s, 8.0 ps, 2.5%; branch 1 at q = (1/11, 0, 1/11), ×12, 10 cm⁻¹, 1.2 km/s, 11 ps, 1.8%; branch 1 at q = (1/11, 0, 2/11), ×12, 19 cm⁻¹, 1.9 km/s, 4.7 ps, 1.7%; branch 2 at q = (2/11, 0, 1/11), ×12, 22 cm⁻¹, 2.2 km/s, 3.1 ps, 1.4%. The modes nearest Γ also stand for the longer waves that the mesh misses, so their shares, and those of the lowest frequencies, depend on the mesh. The four-phonon rates are sampled at random, so the lifetime and share of a mode that is scattered mostly that way can be far off.", "It would be 54% higher without four-phonon scattering, the same with one isotope of each element, and the same by relaxation times, which treat every collision as resisting the flow. Tunnelling between modes gives 53% of it, or 0.44 W/(m K), which is left out of the shares of the heat above. Our own correction for the longest sound waves, which phono3py's mesh samples poorly, gives 4% of the conductivity. In grains of 100 nm, whose walls scatter every phonon, it is 0.82 W/(m K), or 98% as much. That includes 0.44 W/(m K) of tunnelling, which was calculated again with the walls' scattering added to the modes' widths. Of the heat in those grains, tunnelling aside, half is carried below 38 cm⁻¹ and nine tenths below 152, and the lowest three branches carry 65%. With tunnelling, the conductivity within such a grain is 0.68 W/(m K) along a, 0.68 along b and 1.09 along c. Tunnelling isn't calculated again for the mean values without four-phonon scattering and with one isotope of each element, but is held at 0.44 W/(m K).", "By the fitted force constants, the lowest optical mode at Γ is 73 cm⁻¹, with 80% of its kinetic energy on F and 16% on Ag; and the lowest mode of the waves that double the cell, at M, is 30 cm⁻¹, moving the atoms mostly perpendicular to c, with 36% of its kinetic energy on Au, 34% on Ag and 30% on F. Under 40 cm⁻¹ the fit can be off by tens of cm⁻¹, and can hide a weak instability. A mode can be low because its atoms are heavy, so these shares needn't show which atom is held most loosely.", "At 600 K its phonons are strongly damped. Heat then also shifts their frequencies, which is left out, and can change the value by a third or more.", "A separate calculation of its harmonic spectrum, by frozen waves, found no imaginary mode at its own wavevectors."]}, "run_times": {"this_property": ["Drawing of randomly displaced supercells: 1 s on 4 vCPUs (Intel Xeon).", "r²SCAN single point, 82 runs: from 4 s (40 atoms, 12 k-points) to 40 s (40 atoms, 16 k-points) on 16 vCPUs, summing to 17 min.", "r²SCAN single point, 92 runs: from 9 s (24 atoms, 16 k-points) to 42 s (32 atoms, 16 k-points) on 4 vCPUs, summing to 39 min.", "r²SCAN DFPT permittivity and Born charges with their ground state (8 atoms, 6×6×6 k-mesh, further k-points of its own for the field's response): 14 s on 16 vCPUs (AMD EPYC).", "phono3py and FourPhonon, phonon Boltzmann transport with three-phonon scattering and randomly sampled four-phonon processes, after a fit of force constants to given forces (8 atoms, 1,331 three-phonon q-points): 5.4 min on 16 vCPUs (AMD EPYC).", "Together these used 8.7 vCPU-hours."]}}